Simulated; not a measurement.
{"formula": "LaScB12", "space_group": "P4/mmm", "property": "optical response and colour of a metal", "method": {"name": "r²SCAN", "program": "dft", "known_error": "In our tests on 21 metals, its reflectance near 633 nm missed the measured one by 4 percentage points in the median, but by 19 to 28 in copper, TiN and AuAl₂, and in an earlier test by 38 in VN."}, "notes": ["The spectrum is that of independent particles, without local fields or spin–orbit coupling. The free electrons' damping isn't calculated, but taken as 0.1 eV. The transitions between bands are smeared by 0.1 eV, and their lifetimes, which would smooth peaks and dips, are left out.", "A reflectance is a flat surface's at normal incidence, and the colour is that of its mirror reflection in daylight. They and ε are means over polarisations. The film is free-standing and has that mean ε, and the sunlight is AM1.5G. The sphere is far smaller than the wavelength, and a value for a range is a mean over photon energy. The dip is the lowest clear local minimum from 390 to 750 nm, and its place is only rough.", "r²SCAN misplaces the f levels of La, so the transitions from or to them are unreliable.", "The lowest plasmon is taken as the first energy at which ε₁ rises through zero with an ε₂ under 2, or under 5 if that zero is sharp. The strongest peak of energy loss can lie far higher."], "structure": {"cell": {"a": 4.111, "c": 8.204}, "sites": [["La", "1a", 0, 0, 0], ["Sc", "1b", 0, 0, 0.5], ["B", "2h", 0.5, 0.5, 0.1016], ["B", "2h", 0.5, 0.5, 0.402], ["B", "8t", 0.1994, 0.5, 0.2539]], "relaxed_in": "r²SCAN", "starting_structure": "a calculated one from the Alexandria database"}, "values": {"unscreened_plasma_energy_of_free_electrons_eV": 4.76, "least_unscreened_plasma_energy_over_polarisations_eV": 4.34, "polarisation_of_plasmon_and_onset": "across c", "lowest_plasmon_eV": 1.63, "interband_onset_eV": null, "width_of_clear_window_above_plasmon_eV": 0.0, "reflectance_percent": {"450 nm": 34, "550 nm": 25, "633 nm": 15, "650 nm": 14}, "permittivity_at_633_nm": {"ε1": 3.8, "ε2": 2.3}, "dip_in_reflectance": {"wavelength_nm": 660, "reflectance_percent": 14}, "interband_ε2": {"0.5 eV": 28, "0.75 eV": 10, "1 eV": 5.0, "1.25 eV": 4.2, "1.5 eV": 2.8, "2 eV": 2.0, "3 eV": 9.3, "5 eV": 9.1}, "colour_CIELAB": {"L*": 56, "a*": -9, "b*": -14, "C*": 17}, "sunlight_absorbed_by_an_opaque_piece_percent": 53, "daylight_through_a_10_nm_film_percent": 64, "width_of_hyperbolic_range_eV": 0.0, "absorption_of_a_small_sphere_in_water_um2_per_um3": {"400 to 700 nm": 11, "700 to 1350 nm": 21}, "mean_interband_ε2_from_800_to_2500_nm": 8.4}, "ground_state": {"method": "r²SCAN", "program": "dft", "energy_above_hull_meV_per_atom": 79, "magnetic_order": "none"}, "notes_on_the_results": {"notes": ["The free electrons' plasma energy is 4.76 eV (5.0 across c and 4.3 along c). The plasmon is given for light polarised across c, where the crystal conducts best. With the transitions between bands, the lowest plasmon lies at 1.63 eV, where that polarisation's ε₁ rises through zero and ε₂, with the free electrons' part, is 2.4. With such a loss a zero counts only if its width is under a fifth of its energy, and this one's width is 0.30 eV, which depends on the assumed damping. By axis, the lowest plasmons are: 1.63 eV across c and 1.80 eV along c.", "Up to 8 eV, the mean ε₂ of the transitions between bands has local peaks of 9.4 at 3.0 eV, 9.9 at 4.7 eV and 6.9 at 7.4 eV. For light polarised across c, the ε₂ of the transitions between bands is already over 1 at 0.3 eV, the lowest energy that is looked at, so no onset is given. It is over 1 at the plasmon, so no clear window, in which it would stay under 1, opens there.", "At 633 nm, depending on the polarisation, it reflects 16% across c and 13% along c, a contrast of 3 points.", "Between 0.5 and 5 eV, a small sphere of it in water absorbs with its most prominent peak at 1.48 eV, where its cross-section for each volume is 43 μm² per μm³ and ε is −2.7 + 2.9i for the polarisation that absorbs most. The sphere's plasmon needs ε₁ near −3.5 and a small ε₂.", "From 7.57 eV to 8 eV, the highest that is looked at, ε₁ is negative for one polarisation and positive for another, and that is the widest of several such stretches. But to count as hyperbolic it has to be larger in size than ε₂ in both, and no such range is 0.05 eV wide. Within that stretch it comes nearest at 7.88 eV, where ε is −0.96 + 5.6i across c and 0.98 + 6.1i along c."]}, "run_times": {"this_property": ["r²SCAN single point with independent-particle optics (14 atoms, 432 k-points, 95 bands, k·p interpolation between the k-points): 39 s on 4 vCPUs (AMD EPYC)."]}}